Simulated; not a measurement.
{"formula": "Rh2ZnGa", "space_group": "Pmma", "property": "optical response and colour of a metal", "method": {"name": "r²SCAN", "program": "dft", "known_error": "In our tests on 21 metals, its reflectance near 633 nm missed the measured one by 4 percentage points in the median, but by 19 to 28 in copper, TiN and AuAl₂, and in an earlier test by 38 in VN."}, "notes": ["The spectrum is that of independent particles, without local fields or spin–orbit coupling. The free electrons' damping isn't calculated, but taken as 0.1 eV. The transitions between bands are smeared by 0.1 eV, and their lifetimes, which would smooth peaks and dips, are left out.", "A reflectance is a flat surface's at normal incidence, and the colour is that of its mirror reflection in daylight. They and ε are means over polarisations. The film is free-standing and has that mean ε, and the sunlight is AM1.5G. The sphere is far smaller than the wavelength, and a value for a range is a mean over photon energy.", "The lowest plasmon is taken as the first energy at which ε₁ rises through zero with an ε₂ under 2, or under 5 if that zero is sharp. The strongest peak of energy loss can lie far higher. Over 8 eV ε₁ often grazes zero, so the plasmon can be many eV wide, and another zero could have counted. Its energy hasn't been tested against measurement."], "values": {"unscreened_plasma_energy_of_free_electrons_eV": 5.66, "least_unscreened_plasma_energy_over_polarisations_eV": 5.46, "polarisation_of_plasmon_and_onset": "none, as they are those of the mean ε", "lowest_plasmon_eV": 19.05, "interband_onset_eV": null, "reflectance_percent": {"450 nm": 50, "550 nm": 51, "633 nm": 49, "650 nm": 49}, "permittivity_at_633_nm": {"ε1": 1.7, "ε2": 17}, "interband_ε2": {"0.5 eV": 25, "0.75 eV": 18, "1 eV": 15, "1.25 eV": 15, "1.5 eV": 16, "2 eV": 16, "3 eV": 12, "5 eV": 4.4}, "colour_CIELAB": {"L*": 76, "a*": -1, "b*": 0, "C*": 1}, "sunlight_absorbed_by_an_opaque_piece_percent": 43, "daylight_through_a_10_nm_film_percent": 26, "width_of_hyperbolic_range_eV": 0.0, "absorption_of_a_small_sphere_in_water_um2_per_um3": {"400 to 700 nm": 17, "700 to 1350 nm": 7.7}, "mean_interband_ε2_from_800_to_2500_nm": 17}, "structure": {"cell": {"a": 4.235, "b": 2.99, "c": 8.449}, "sites": [["Rh", "2e", 0.25, 0, 0.1197], ["Rh", "2e", 0.25, 0, 0.6302], ["Zn", "2f", 0.25, 0.5, 0.3792], ["Ga", "2f", 0.25, 0.5, 0.8705]], "relaxed_in": "r²SCAN", "starting_structure": "a calculated one from the Alexandria database"}, "ground_state": {"method": "r²SCAN", "program": "dft", "energy_above_hull_meV_per_atom": 16, "magnetic_order": "none"}, "notes_on_the_results": {"notes": ["The free electrons' plasma energy is 5.66 eV (5.7 along a, 5.8 along b and 5.5 along c). The mean ε₁ first rises through zero at 1.51 eV, but with an ε₂ of 17 that is too damped to count as a plasmon. The lowest zero that is sharp, or has little loss, is the plasmon at 19.05 eV.", "Up to 8 eV, the mean ε₂ of the transitions between bands has a local peak of 8.8 at 6.1 eV. It is already over 1 at 0.3 eV, the lowest energy that is looked at, so no onset is given. A clear window, in which it stays under 1 just above the plasmon, is looked for only where the plasmon lies under 5 eV.", "Between 0.5 and 5 eV, a small sphere of it in water absorbs with its most prominent peak at 4.40 eV, where its cross-section for each volume is 63 μm² per μm³ and ε is −0.45 + 5.8i. The sphere's plasmon needs ε₁ near −3.5 and a small ε₂.", "From 2.22 eV to 2.50 eV, ε₁ is negative for one polarisation and positive for another. But to count as hyperbolic it has to be larger in size than ε₂ in both, and no such range is 0.05 eV wide. Within that stretch it comes nearest at 2.31 eV, where ε is −1.5 + 17i along a, 1.2 + 17i along b and 1.5 + 17i along c.", "The remaining notes are on the crystal's structure and ground state.", "The crystal lies 16 meV per atom above another structure of this formula, one from the Materials Project in space group Fm-3m."]}, "run_times": {"this_property": ["r²SCAN single point with independent-particle optics (8 atoms, 560 k-points, 280-point k-mesh for the optics, 114 bands, k·p interpolation between the k-points): 3.0 min on 4 vCPUs (Intel Xeon)."]}}